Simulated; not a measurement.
{"formula": "CaNi(SO4)2", "space_group": "C2/m", "property": "magnetic ordering temperature, exchange couplings and magnons", "method": {"name": "r²SCAN+U (U = 2.4 eV on Ni) fit to collinear orders' energies, with a classical Monte Carlo", "program": "The DFT code and UppASD 6.0.2", "known_error": "On oxides and fluorides with a U it was mostly too low, and came within a quarter of the measured ordering temperature for 7 of 9 in our first test but only 1 of 11 in a second, where it gave 0.1 to 2 times the measured one, and it was far too high for a ferromagnetic iodide."}, "notes": ["The couplings are from the energies of collinear orders, with the relaxed crystal held. 10 runs were made, in cells of up to 24 atoms. The k-meshes have 30 to 45 points.", "The Curie–Weiss temperature is much rougher than an ordering temperature, and can have the wrong sign where couplings compete.", "A coupling's neighbours are the number of such pairs that an atom of its first site has, on average.", "With the same couplings, quantum spins S would have mean-field and Curie–Weiss temperatures (S + 1)/S times as large as these classical ones.", "With a U the couplings and magnons may still be too strong. Classical spins order too low, which can hide that in the temperature.", "The remaining notes are on the crystal's structure and ground state.", "In our tests on oxides of divalent Mn or Ni, the gap in r²SCAN with a U was mostly too narrow, by up to 1.8 eV.", "r²SCAN+U can choose the wrong magnetic order, or give one to a crystal that really has none."], "caution": "Some of these results are doubtful; see the notes after them.", "structure": {"cell": {"a": 7.978, "b": 5.217, "c": 6.996, "beta": 92.4}, "sites": [["Ca", "2a", 0, 0, 0], ["Ni", "2c", 0, 0, 0.5], ["S", "4i", 0.3636, 0, 0.7251], ["O", "4i", 0.248, 0, 0.5589], ["O", "4i", 0.2827, 0, 0.91], ["O", "8j", 0.0272, 0.2667, 0.2799]], "relaxed_in": "r²SCAN+U (U = 2.4 eV on Ni)", "starting_structure": "a calculated one from the Alexandria database"}, "values": {"neel_temperature_K": null, "mean_field_temperature_K": 8.9, "curie_weiss_temperature_K": -9.5, "model_keeps_the_order": true, "magnon_bandwidth_meV": 2.4, "fastest_magnon_speed_km_per_s": 1.8, "mean_spins_with_what_they_induce_μB": {"Ni": 2.0}, "chief_couplings": [{"pair": "Ni–Ni", "distance_Å": 4.77, "neighbours": 4, "spins": "half opposed", "J_meV": -0.04}, {"pair": "Ni–Ni", "distance_Å": 5.22, "neighbours": 2, "spins": "opposed", "J_meV": -1.15}, {"pair": "Ni–Ni", "distance_Å": 7.0, "neighbours": 2, "spins": "parallel", "J_meV": 0.0}, {"pair": "Ni–Ni", "distance_Å": 8.33, "neighbours": 4, "spins": "half opposed", "J_meV": 0.0}, {"pair": "Ni–Ni", "distance_Å": 8.73, "neighbours": 4, "spins": "opposed", "J_meV": 0.0}]}, "ground_state": {"method": "r²SCAN+U", "program": "dft", "energy_above_hull_meV_per_atom": 15, "magnetic_order": "antiferromagnetic"}, "notes_on_the_results": {"notes": ["They are fitted to E = −Σ J e·e over pairs of unit vectors, so a positive J favours parallel spins. There are 5 couplings, out to 8.7 Å, which take in those of longer bonds. The fit has no separate term for 2 bonds within that reach. They have as many terms as there are energies, so nothing tests the fit.", "All of one atom's couplings add up to: Ni +2.29 meV. In such a sum each counts as positive where it favours this order. In the model, parallel spins lie 2.4 meV per spin above this order, with the structure held.", "In the model this order is stable against every small turn, so no spiral, canting or other order lies lower.", "In a classical Monte Carlo (UppASD) it orders at 0.32 K, against 8.9 K in mean field. Its couplings of over a twentieth of the strongest join the spins only into chains. The Monte Carlo's figure then rests on what little holds the order together, and on the shape of the sample that was simulated, so it isn't given as a value. Whether and where the real crystal orders would also depend on quantum fluctuations and on the anisotropy, which is left out.", "The magnons are from linear spin-wave theory without anisotropy. The long waves' speed in the slowest direction couldn't be settled."]}, "run_times": {"this_property": ["r²SCAN+U single point, 4 runs (24 atoms, spin-polarised): from 8 s (32 k-points) to 12 s (45 k-points) on 16 vCPUs (AMD EPYC), summing to 39 s.", "r²SCAN+U single point, 6 runs (24 atoms, spin-polarised): from 18 s (30 k-points) to 26 s (36 k-points) on 4 vCPUs (AMD EPYC), summing to 2.3 min.", "UppASD, classical Heisenberg Monte Carlo temperature scan with the model's ground state and spin waves (2 spins and 16 couplings per cell, supercells of some thousands of spins): 27 s on 16 vCPUs (AMD EPYC).", "Together these used 27 vCPU-minutes."]}}